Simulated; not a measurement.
{"formula": "CsGe", "space_group": "I4_1/acd", "property": "refractive index and optical absorption", "method": {"name": "r²SCAN by independent particles, moved to HSE06's gap, without excitons, local fields, phonons or spin–orbit coupling", "program": "dft", "known_error": "In our tests on 54 crystals with direct gaps over 1.2 eV, it missed the refractive index measured below the gap by 3% on average, while Abbe numbers were about a quarter too high, and absorption near the edge was often only half the measured."}, "notes": ["The onsets share the error of HSE06's gap. In our tests on 150 semiconductors to which it gave 1 to 4 eV, HSE06 missed the measured gap by 0.3 eV on average, and was up to about 1 eV too narrow in ionic ones.", "The remaining notes are on the crystal's structure and ground state.", "A real form can lie above another if it is made at high pressure or temperature. DFT can also misrank two forms, as r²SCAN puts rutile above anatase, and hcp Co above bcc.", "The gap in r²SCAN is typically 20 to 30% too narrow, by our tests."], "caution": "Some of these results are doubtful; see the notes after them.", "structure": {"origin_choice": 2, "cell": {"a": 11.542, "c": 18.755}, "sites": [["Cs", "16e", 0.1422, 0, 0.25], ["Cs", "16f", 0.1199, 0.3699, 0.125], ["Ge", "32g", 0.0586, 0.1552, 0.4232]], "relaxed_in": "r²SCAN", "starting_structure": "a calculated one from the Materials Project"}, "values": {"refractive_index_at_long_wavelengths": 2.78, "electronic_permittivity": 7.72, "refractive_index_at_589_nm": 3.63, "refractive_index_at_589_nm_by_polarisation": {"across c": 3.72, "along c": 3.45}, "birefringence_at_long_wavelengths": 0.035, "birefringence_at_589_nm": 0.269, "abbe_number": null, "onset_of_direct_absorption_at_1_per_μm_eV": 1.62, "onset_above_band_gap_eV": 0.12, "onset_of_direct_absorption_at_10_per_μm_eV": 2.08, "direct_absorption_at_589_nm_per_μm": 12, "efficiency_of_an_ideal_solar_cell_0.5_μm_thick_by_direct_absorption_percent": 28.5}, "ground_state": {"method": "r²SCAN", "program": "dft", "energy_above_hull_meV_per_atom": 12, "magnetic_order": "none"}, "notes_on_the_results": {"notes": ["Every transition is moved up by 0.25 eV, which makes the least direct gap 1.51 eV, as in HSE06. That is also its band gap.", "The transition across r²SCAN's least direct gap, at Γ, is weak: its Kane energy 2|p|²/m is 0.75 eV, as a mean over polarisations (0.00 across c and 2.3 along c). The first transition at that point whose mean Kane energy is 1 eV or more lies 0.60 eV higher.", "Some polarisation reaches 1 per μm at 1.52 eV, and at 1.72 eV all of them do, a spread of 0.19 eV. By axis, it is first reached at 1.72 eV across c and 1.52 eV along c.", "Up to 9 eV, the mean ε₂, smoothed by 0.1 eV, has peaks of 12 at 2.9 eV and 11 at 3.6 eV.", "Light of 589 nm lies above the direct gap, so the index there is the real part of a complex one, which we haven't tested and which can change fast with the wavelength. The mean index rises by 0.1517 from 656 to 486 nm, for an Abbe number of 17.3, which doesn't count, since the crystal absorbs at or near those wavelengths.", "Sunlight (AM1.5G) offers 28.8 mA/cm² above the band gap of 1.51 eV, of which a film 500 nm thick on a mirror, with no reflection at its front, absorbs 25.7. With only the radiative loss of a perfect absorber with that gap, a film's efficiency would be 28.5%.", "The remaining notes are on the crystal's structure and ground state.", "The crystal lies 12 meV per atom above another structure of this formula, a measured one (COD 8102919) in space group P-43n."]}, "run_times": {"this_property": ["HSE06 single point with band energies (32 atoms, 9 k-points, bands at 6 k-points): 95 s on 32 vCPUs (Intel Xeon).", "r²SCAN single point with independent-particle optics (32 atoms, 16 k-points, 392 bands, k·p interpolation between the k-points): 6.0 min on 4 vCPUs (Intel Xeon).", "r²SCAN single point with independent-particle optics (32 atoms, 16 k-points, 1 k-point for the optics, 55 empty bands): 1.9 min on 4 vCPUs (Intel Xeon).", "Together these used 82 vCPU-minutes."]}}